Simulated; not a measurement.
{"formula": "C6H4N2O10Zn", "space_group": "C2/c", "property": "refractive index and optical absorption", "method": {"name": "r²SCAN+rVV10 by independent particles, moved to HSE06's gap, without excitons, local fields, phonons or spin–orbit coupling", "program": "dft", "known_error": "In our tests on 54 crystals with direct gaps over 1.2 eV, it missed the refractive index measured below the gap by 3% on average, while Abbe numbers were about a quarter too high, and absorption near the edge was often only half the measured."}, "notes": ["Local fields would lower the index and the absorption most for light polarised perpendicular to its chains.", "The onsets share the error of HSE06's gap. In our tests on 150 semiconductors to which it gave 1 to 4 eV, HSE06 missed the measured gap by 0.3 eV on average, and was up to about 1 eV too narrow in ionic ones.", "Coordinates of k are in the reciprocal axes of the conventional cell.", "The remaining notes are on the crystal's structure and ground state.", "The gap in r²SCAN+rVV10 is typically 20 to 30% too narrow, by our tests."], "structure": {"cell": {"a": 16.36, "b": 6.374, "c": 9.704, "beta": 119.11}, "sites": [["Zn", "4e", 0, 0.0176, 0.25], ["C", "8f", 0.1544, 0.2342, 0.9745], ["C", "8f", 0.1839, 0.1421, 0.8592], ["C", "8f", 0.2243, 0.3265, 0.1143], ["O", "8f", 0.0459, 0.241, 0.4222], ["O", "8f", 0.0709, 0.2099, 0.9368], ["O", "8f", 0.1236, 0.0361, 0.7486], ["O", "8f", 0.1268, 0.4623, 0.2004], ["O", "8f", 0.2365, 0.1487, 0.626], ["N", "8f", 0.2032, 0.3851, 0.2356], ["H", "8f", -0.0012, 0.2729, 0.0417], ["H", "8f", 0.1052, 0.2146, 0.5164]], "relaxed_in": "r²SCAN+rVV10", "starting_structure": "a calculated one from the Materials Cloud three-dimensional crystals database, as copied in the data set Massive Atomic Diversity"}, "values": {"refractive_index_at_long_wavelengths": 1.91, "electronic_permittivity": 3.65, "refractive_index_at_589_nm": 2.03, "refractive_index_at_589_nm_by_polarisation": {"along b": 1.72, "at 6° from c": 1.99, "nearly perpendicular to the bc plane": 2.33}, "birefringence_at_long_wavelengths": 0.517, "birefringence_at_589_nm": 0.611, "abbe_number": 8.4, "onset_of_direct_absorption_at_1_per_μm_eV": 3.09, "onset_above_band_gap_eV": 0.01, "onset_of_direct_absorption_at_10_per_μm_eV": 3.26, "direct_absorption_at_589_nm_per_μm": 0, "efficiency_of_an_ideal_solar_cell_0.5_μm_thick_by_direct_absorption_percent": 3.5}, "ground_state": {"method": "r²SCAN+rVV10", "program": "dft", "energy_above_hull_meV_per_atom": 449, "magnetic_order": "none"}, "notes_on_the_results": {"notes": ["Every transition is moved up by 0.84 eV, which makes the least direct gap 3.09 eV, as in HSE06. That is also its band gap, to within 0.02 eV.", "The transition across r²SCAN+rVV10's least direct gap, at a point near k = (0, 0.15, 0), is weak: its Kane energy 2|p|²/m is 0.04 eV, as a mean over polarisations. The first transition at that point whose mean Kane energy is 1 eV or more lies 2.14 eV higher.", "Some polarisation reaches 1 per μm at 3.09 eV, and at 3.24 eV all of them do, a spread of 0.15 eV. The first polarisation lies along b and the last at 54° from c, 90° apart.", "Up to 10 eV, the mean ε₂, smoothed by 0.1 eV, has 5 peaks, of which the lowest in energy and the most prominent are 5.8 at 3.6 eV, 2.7 at 5.3 eV, 4.3 at 6.6 eV and 1.2 at 7.7 eV.", "Sunlight (AM1.5G) offers 1.4 mA/cm² above the band gap of 3.08 eV, of which a film 500 nm thick on a mirror, with no reflection at its front, absorbs 1.4. With only the radiative loss of a perfect absorber with that gap, a film's efficiency would be 3.5%."]}, "run_times": {"this_property": ["HSE06 single point with band energies (46 atoms, 30 k-points, bands at 7 k-points): 44 s on 16 vCPUs (AMD EPYC).", "r²SCAN+rVV10 single point with independent-particle optics (46 atoms, 45 k-points, 219 bands, k·p interpolation between the k-points): 57 s on 16 vCPUs (Intel Xeon).", "r²SCAN+rVV10 single point with independent-particle optics (46 atoms, 45 k-points, 1 k-point for the optics, 60 empty bands): 21 s on 16 vCPUs (AMD EPYC).", "Together these used 33 vCPU-minutes."]}}